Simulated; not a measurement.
{"formula": "ScMgSi", "space_group": "I4/mmm", "property": "electric field gradients and quadrupole couplings", "method": {"name": "r²SCAN", "program": "dft", "known_error": "In our tests on 74 crystals, 83 quadrupole couplings of various elements lay typically 10% from the measured ones, and within 25% four times in five, though small ones can be far off."}, "notes": ["The gradients are for atoms at rest. Vzz is the tensor's principal value of largest size. A coupling is the size of eQVzz/h, for the isotope's tabulated quadrupole moment Q (Stone, IAEA, INDC(NDS)-0833, 2021)."], "caution": "Some of these results are doubtful; see the notes after them.", "structure": {"cell": {"a": 3.983, "c": 14.53}, "sites": [["Sc", "4e", 0, 0, 0.1723], ["Mg", "4c", 0, 0.5, 0], ["Si", "4e", 0, 0, 0.3614]], "relaxed_in": "r²SCAN", "starting_structure": "a guess, made by putting other elements into a structure that a learned potential had relaxed, and scaling its cell"}, "values": {"sites": {"Sc": {"Vzz_1e21_V_per_m2": 0.47, "asymmetry": 0.0, "Vzz_axis": "along c (towards a neighbouring Si)", "isotope": "45Sc", "quadrupole_coupling_size_MHz": 2.51, "highest_NQR_line_MHz": 0.537}, "Mg": {"Vzz_1e21_V_per_m2": 0.41, "asymmetry": 0.48, "isotope": "25Mg", "quadrupole_coupling_size_MHz": 1.96, "highest_NQR_line_MHz": 0.563}, "Si": {"Vzz_1e21_V_per_m2": 0.87, "asymmetry": 0.0}}}, "ground_state": {"method": "r²SCAN", "program": "dft", "energy_above_hull_meV_per_atom": 61, "magnetic_order": "none"}, "notes_on_the_results": {"notes": ["At Mg and Si, a coarser mesh of k-points may change the gradient by up to a quarter, or by 0.04 × 10²¹ V/m² where it is small."]}, "run_times": {"this_property": ["r²SCAN single point with electric field gradients (6 atoms, 3,456 k-points): 14 s on 16 vCPUs (Intel Xeon).", "r²SCAN single point with electric field gradients (6 atoms, 1,728 k-points): 24 s on 4 vCPUs (Intel Xeon).", "Together these used 5.3 vCPU-minutes."]}}